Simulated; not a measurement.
{"material": "ZrSi on InGaP₂(110)", "family": "semiconductors under one contact", "design": {"semiconductor": "InGaP2", "face": "(110)", "contact": "ZrSi"}, "name": "ZrSi on InGaP₂(110)", "semiconductor": "InGaP2", "semiconductor_face": "(110)", "contact": "ZrSi", "contact_structure": "FeB type", "contact_space_group": "Pnma", "spin": "none, so any magnetic order is left out", "terminating_element": null, "segregated_element": null, "method": "Periodic cells of alternating semiconductor and contact, each with two interfaces and its own orientation of the contact, which takes the strain. The learned potential PET-MAD chose each cell's endings and arrangement. Our DFT code then relaxed all but the semiconductor's middle in r²SCAN (PAW, 480 eV). A barrier joins r²SCAN's Fermi level to the bulk's HSE06 band edges through the electrostatic potential in that middle, with spin–orbit coupling in the valence edge. It and the interface energy are means of the cell's two interfaces. The interface energy is against the bulk semiconductor and the strained contact, whose strain energy is the learned potential's, at the chemical potentials given, which are in the middle of any range that is left free, and against the pure element for any added atoms. That with no reservoir has each cell at the potentials that favour it least, of those that the two crystals allow with the difference between the two mixed elements held as given. A relaxation has settled once its forces are under 0.12 eV/Å and the next step promises under 0.03 eV, or once they are under 0.35 eV/Å and two steps have gained under 0.03 eV.", "check_against_measurements": {"summary": "The calculated electron barriers were compared with 84 published values, for cleanly laid metals and a few silicides on 16 semiconductors, and their difference between two semiconductors under one contact was 0.42 eV off (root mean square), or 0.38 eV without two partly finished cases. Diamond, SiC, GaN and ZnO were then set aside, as their barriers had been 0.6 to 1.2 eV off in separate checks of changing the contact, and on the other eleven it was 0.30 eV off, against 0.58 eV for predicting none, with barriers that were 0.16 eV too low on average, and nearly 0.4 eV on ZnS, ZnTe and CdTe. The difference between two contacts on one III–V crystal was worse than predicting none, and so was that between two nitrides or other such compounds on Si or Ge. On Ge, counting a later comparison, six of the seven contacts that were calculated under 0.35 eV measure 0.49 to 0.60. The ordered alloys, InAs, GaSb, AlSb, AlP, BP, BAs, BeTe, CdSe, the polar faces of CdS, compound contacts on any of these but Si and Ge, hole barriers, interface energies and the effect of changing the face are unchecked.", "properties": {"electron barrier": {"bar": "missed, with an error in a change of 0.42 eV, against a bar of 0.40 and 1.50 for predicting no change, once two partly finished cases are counted", "least_change_taken_as_resolved": "0.45 eV"}}, "failed": {"a barrier's change between two contacts on one III–V crystal": "an error in a change of 0.22 eV, against a bar of 0.40 and 0.17 for predicting no change", "a barrier's change between two nitrides or other such compounds on Si or Ge": "an error in a change of 0.36 eV, against a bar of 0.40 and 0.26 for predicting no change"}}, "notes": ["every interface is clean and at 0 K; the search lets the outer 3 to 4 Å of each crystal mix, which for a reactive metal can take up most or all of the contact, as that may be only 11 Å thick", "the search is short and can miss the lowest arrangement, and the barriers have no image lowering or band bending", "the k-mesh is shifted to leave out the zone's centre, so states at a band's very edge aren't sampled; a negative barrier means that the Fermi level lies in the band, and its size is rough", "VASP supplied the band edges' small steps from the k-mesh to the true extrema, and the spin–orbit shift", "the two mixed elements' chemical potentials differ as the energies of formation of InP and GaP do, or as nearly as the contact allows", "InGaP₂ is an ordered crystal, which stands for the alloy with equal parts"], "caution": "Some of these results are doubtful; see the notes after them.", "electron_barrier_eV": 0.87, "hole_barrier_eV": 0.86, "hse06_band_gap_eV": 1.73, "interface_energy_J_per_m2": 0.39, "interface_energy_with_no_reservoir_J_per_m2": 1.44, "values_are": "means over the cells", "cells_without_a_result": 0, "barrier_standard_error_eV": 0.14, "barrier_standard_error_is": "from the 0.14 eV by which such a contact's cells usually scatter", "chemical_potentials_against_the_elements_eV": {"In": -0.35, "Ga": -0.64, "P": -0.35, "Zr": -0.99, "Si": -0.99}, "cells": [{"contact_face": "(100)", "contact_strains_percent": [6.8, 6.2], "area_angstrom2": 68.6, "formula": "Ga19In18P43Si18Zr25", "electron_barrier_eV": 0.87, "hole_barrier_eV": 0.86, "interface_energy_J_per_m2": 0.39, "rough_electron_barriers_at_the_semiconductors_upper_and_lower_faces_from_the_field_in_its_middle_eV": [0.74, 1.01], "k_mesh": [4, 4, 1], "largest_force_eV_per_angstrom": 0.077, "relaxation_settled": true, "thickest_mixed_layer_angstrom": 2.4, "contact_atoms": 43, "contact_atoms_over_3.6_angstrom_from_the_semiconductors": 21, "structure_from_the_learned_potential": {"lattice_angstrom": [[4.002, 5.714, 0.0], [-8.004, 5.714, 0.0], [-2.612, -1.505, 38.446]], "species": ["Si", "Si", "Si", "Si", "Si", "Si", "Zr", "Zr", "P", "P", "Zr", "Zr", "Zr", "P", "P", "P", "Zr", "P", "Ga", "P", "Ga", "Ga", "In", "In", "In", "P", "P", "P", "Ga", "P", "Ga", "P", "Ga", "P", "P", "In", "P", "In", "P", "In", "Ga", "P", "Ga", "P", "Ga", "P", "P", "In", "P", "In", "P", "In", "Ga", "P", "Ga", "P", "Ga", "P", "P", "In", "P", "In", "P", "In", "Ga", "P", "Ga", "P", "Ga", "P", "P", "P", "P", "In", "In", "In", "Ga", "Ga", "P", "Ga", "P", "P", "P", "In", "P", "In", "In", "Zr", "P", "Ga", "P", "P", "P", "Zr", "Zr", "Zr", "Zr", "Zr", "Zr", "Si", "Si", "Si", "Si", "Si", "Si", "Zr", "Zr", "Zr", "Zr", "Zr", "Zr", "Si", "Si", "Si", "Si", "Si", "Si", "Zr", "Zr", "Zr", "Zr", "Zr", "Zr"], "cartesian_positions_angstrom": [[-1.476, 2.29, -14.883], [-4.311, 9.844, -14.902], [-2.624, 6.247, -14.849], [-3.478, 3.93, -14.257], [-4.843, 7.48, -14.212], [1.739, 5.756, -14.15], [-2.311, 8.558, -13.389], [-7.54, 6.182, -13.326], [-5.126, 5.225, -13.209], [-0.222, 2.9, -13.037], [-0.895, 5.378, -12.916], [2.215, 3.564, -12.455], [-2.661, 2.276, -12.284], [-3.614, 9.928, -11.45], [-1.031, 7.549, -11.329], [-2.618, 4.722, -11.17], [-5.092, 4.41, -10.756], [-5.725, 7.182, -10.252], [0.556, 5.372, -10.329], [2.286, 7.027, -10.01], [-7.727, 5.882, -9.734], [-3.371, 6.32, -9.484], [-2.171, 8.344, -8.127], [-6.022, 8.588, -8.059], [-1.987, 2.882, -8.05], [-0.008, 4.494, -8.097], [-4.098, 4.335, -8.034], [-3.967, 10.116, -7.908], [-4.002, 5.714, -6.003], [-2.001, 7.021, -6.003], [4.002, 5.714, -6.003], [-6.003, 7.021, -6.003], [0.0, 5.714, -6.003], [2.001, 7.021, -6.003], [-4.002, 4.406, -4.002], [-2.001, 8.57, -4.002], [-4.002, 10.119, -4.002], [2.001, 2.857, -4.002], [0.0, 4.406, -4.002], [-2.001, 2.857, -4.002], [-4.002, 5.714, -2.001], [-2.001, 7.021, -2.001], [4.002, 5.714, -2.001], [-6.003, 7.021, -2.001], [0.0, 5.714, -2.001], [2.001, 7.021, -2.001], [-4.002, 4.406, 0.0], [-2.001, 8.57, 0.0], [-4.002, 10.119, 0.0], [2.001, 2.857, 0.0], [0.0, 4.406, 0.0], [-2.001, 2.857, 0.0], [-4.002, 5.714, 2.001], [-2.001, 7.021, 2.001], [4.002, 5.714, 2.001], [-6.003, 7.021, 2.001], [0.0, 5.714, 2.001], [2.001, 7.021, 2.001], [-4.002, 4.406, 4.002], [-2.001, 8.57, 4.002], [-4.002, 10.119, 4.002], [2.001, 2.857, 4.002], [0.0, 4.406, 4.002], [-2.001, 2.857, 4.002], [-4.002, 5.714, 6.003], [-2.001, 7.021, 6.003], [4.002, 5.714, 6.003], [-6.003, 7.021, 6.003], [0.0, 5.714, 6.003], [2.001, 7.021, 6.003], [-3.999, 10.104, 7.96], [-4.035, 4.393, 7.989], [0.019, 4.415, 7.99], [-2.01, 2.92, 7.944], [-5.988, 8.554, 8.04], [-2.024, 8.513, 8.071], [-4.013, 11.446, 9.904], [0.02, 5.77, 9.938], [2.004, 7.06, 9.915], [-4.144, 5.425, 10.129], [-5.989, 6.976, 10.02], [-2.062, 6.94, 10.219], [-3.812, 10.023, 11.702], [-1.308, 9.223, 11.884], [0.294, 4.517, 11.934], [-1.601, 2.803, 11.889], [-5.621, 8.271, 12.195], [-1.784, 6.0, 12.735], [-0.159, 1.707, 13.704], [-4.377, 10.777, 13.847], [-2.812, 3.832, 13.993], [-3.514, 7.472, 14.211], [0.016, 6.436, 14.568], [0.684, 4.041, 14.664], [-1.093, 8.631, 14.951], [-5.984, 6.645, 14.965], [-1.677, 1.823, 15.815], [-2.797, 5.577, 15.933], [-4.147, 9.292, 16.103], [-0.186, 6.573, 16.86], [-5.442, 4.734, 16.888], [1.301, 2.692, 16.911], [-0.846, 4.041, 17.329], [-7.608, 6.072, 17.334], [-2.198, 7.922, 17.504], [-3.496, 3.199, 18.315], [-4.841, 6.983, 18.359], [1.819, 5.1, 18.273], [-0.203, 2.225, 19.332], [-1.489, 5.98, 19.337], [-2.869, 9.906, 19.349], [1.102, 6.961, 20.226], [-4.178, 5.077, 20.242], [-5.588, 8.882, 20.224], [-2.104, 3.694, 20.866], [-3.409, 7.501, 20.763], [3.19, 5.622, 20.802], [-0.808, 8.489, 21.694], [-6.155, 6.486, 21.693], [0.514, 4.589, 21.7], [-1.535, 1.744, 22.814], [-2.726, 5.714, 22.742], [-4.156, 9.375, 22.645]]}, "structure_relaxed_in_r2scan": {"lattice_angstrom": [[4.002, 5.714, 0.0], [-8.004, 5.714, 0.0], [-2.517, -1.663, 38.375]], "species": ["Si", "Si", "Si", "Si", "Si", "Si", "Zr", "Zr", "P", "P", "Zr", "Zr", "Zr", "P", "P", "P", "Zr", "P", "Ga", "P", "Ga", "Ga", "In", "In", "In", "P", "P", "P", "Ga", "P", "Ga", "P", "Ga", "P", "P", "In", "P", "In", "P", "In", "Ga", "P", "Ga", "P", "Ga", "P", "P", "In", "P", "In", "P", "In", "Ga", "P", "Ga", "P", "Ga", "P", "P", "In", "P", "In", "P", "In", "Ga", "P", "Ga", "P", "Ga", "P", "P", "P", "P", "In", "In", "In", "Ga", "Ga", "P", "Ga", "P", "P", "P", "In", "P", "In", "In", "Zr", "P", "Ga", "P", "P", "P", "Zr", "Zr", "Zr", "Zr", "Zr", "Zr", "Si", "Si", "Si", "Si", "Si", "Si", "Zr", "Zr", "Zr", "Zr", "Zr", "Zr", "Si", "Si", "Si", "Si", "Si", "Si", "Zr", "Zr", "Zr", "Zr", "Zr", "Zr"], "cartesian_positions_angstrom": [[-1.444, 2.349, -14.9], [-4.316, 9.9, -14.909], [-2.621, 6.283, -14.863], [-3.488, 3.981, -14.291], [-4.855, 7.5, -14.209], [1.768, 5.769, -14.166], [-2.347, 8.546, -13.365], [-7.544, 6.187, -13.3], [-5.121, 5.184, -13.182], [-0.224, 2.903, -12.969], [-0.928, 5.376, -12.94], [2.198, 3.61, -12.484], [-2.675, 2.31, -12.319], [-3.639, 9.935, -11.423], [-0.978, 7.526, -11.303], [-2.671, 4.818, -11.198], [-5.131, 4.346, -10.77], [-5.772, 7.194, -10.245], [0.553, 5.371, -10.316], [2.275, 7.034, -10.041], [-7.74, 5.891, -9.709], [-3.506, 6.31, -9.447], [-2.183, 8.287, -8.179], [-6.022, 8.602, -8.059], [-2.006, 2.879, -8.061], [-0.02, 4.489, -8.087], [-4.123, 4.329, -8.029], [-3.954, 10.112, -7.899], [-4.002, 5.714, -6.003], [-2.001, 7.021, -6.003], [4.002, 5.714, -6.003], [-6.003, 7.021, -6.003], [0.0, 5.714, -6.003], [2.001, 7.021, -6.003], [-4.002, 4.406, -4.002], [-2.001, 8.57, -4.002], [-4.002, 10.119, -4.002], [2.001, 2.857, -4.002], [0.0, 4.406, -4.002], [-2.001, 2.857, -4.002], [-4.002, 5.714, -2.001], [-2.001, 7.021, -2.001], [4.002, 5.714, -2.001], [-6.003, 7.021, -2.001], [0.0, 5.714, -2.001], [2.001, 7.021, -2.001], [-4.002, 4.406, 0.0], [-2.001, 8.57, 0.0], [-4.002, 10.119, 0.0], [2.001, 2.857, 0.0], [0.0, 4.406, 0.0], [-2.001, 2.857, 0.0], [-4.002, 5.714, 2.001], [-2.001, 7.021, 2.001], [4.002, 5.714, 2.001], [-6.003, 7.021, 2.001], [0.0, 5.714, 2.001], [2.001, 7.021, 2.001], [-4.002, 4.406, 4.002], [-2.001, 8.57, 4.002], [-4.002, 10.119, 4.002], [2.001, 2.857, 4.002], [0.0, 4.406, 4.002], [-2.001, 2.857, 4.002], [-4.002, 5.714, 6.003], [-2.001, 7.021, 6.003], [4.002, 5.714, 6.003], [-6.003, 7.021, 6.003], [0.0, 5.714, 6.003], [2.001, 7.021, 6.003], [-4.007, 10.134, 7.992], [-4.044, 4.368, 7.931], [0.018, 4.407, 7.988], [-2.009, 2.897, 7.973], [-5.981, 8.552, 8.048], [-2.045, 8.517, 8.059], [-4.032, 11.487, 9.953], [0.013, 5.74, 9.943], [1.97, 7.093, 9.995], [-4.186, 5.42, 10.051], [-6.003, 7.012, 10.06], [-2.113, 6.899, 10.168], [-3.813, 10.04, 11.741], [-1.319, 9.219, 11.709], [0.231, 4.502, 11.956], [-1.742, 2.813, 12.047], [-5.601, 8.29, 12.258], [-1.768, 6.068, 12.657], [-0.22, 1.75, 13.796], [-4.26, 10.804, 13.918], [-3.282, 4.263, 13.636], [-3.455, 7.468, 14.21], [0.072, 6.406, 14.61], [0.845, 4.018, 14.708], [-1.08, 8.599, 14.849], [-5.897, 6.592, 14.956], [-1.45, 1.481, 16.009], [-2.671, 5.555, 15.934], [-4.083, 9.211, 16.134], [-0.07, 6.479, 16.909], [-5.329, 4.628, 16.865], [1.359, 2.583, 16.948], [-0.783, 3.913, 17.295], [-7.442, 5.934, 17.415], [-2.106, 7.865, 17.486], [-3.404, 3.128, 18.277], [-4.699, 6.884, 18.314], [1.9, 4.986, 18.286], [-0.113, 2.118, 19.347], [-1.392, 5.889, 19.306], [-2.734, 9.795, 19.355], [1.219, 6.888, 20.184], [-4.07, 4.988, 20.204], [-5.469, 8.762, 20.186], [-2.028, 3.592, 20.804], [-3.338, 7.399, 20.75], [3.261, 5.485, 20.773], [-0.696, 8.363, 21.611], [-6.074, 6.373, 21.618], [0.601, 4.49, 21.621], [-1.457, 1.665, 22.778], [-2.608, 5.598, 22.711], [-4.114, 9.245, 22.62]]}}], "notes_on_the_results": {"notes": ["in cell 1 the two interfaces together are rich in the semiconductor's anions, as the search could choose among a face's endings and add atoms; a real contact with fewer to draw on could have another barrier", "in its cell the two crystals have mixed, so the interface isn't abrupt: the barrier there is that of the mixed layer found, and not of the contact's own crystal and face, and the interface energy includes the heat of that reaction, as far as this thin cell and short search let it go", "the search could add or remove atoms at the chemical potentials given, as if from a reservoir, and the interface energy includes what that gained; had the two crystals been their only source, with pure elements left over or the alloy's proportions shifted, the same cells would give 1.44 J/m², or less if those elements reacted in turn"]}, "run_times": ["structure search with the learned potential PET-MAD (123 atoms): 870 s on 16 vCPUs (AMD EPYC).", "r²SCAN relaxation in our DFT code (123 atoms): 199 s on 16 vCPUs (AMD EPYC).", "r²SCAN single point in our DFT code (123 atoms): 995 s on 16 vCPUs (Intel Xeon)."]}